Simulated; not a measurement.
{"formula": "MgZnS2", "space_group": "Pmc2_1", "property": "point defect", "of": {"defect": "Zn on S's site", "site": ["S", "2a", 0, 0.1737, 0.3853]}, "method": {"name": "r²SCAN supercell at one k-point, searched from several starting structures in PBEsol, corrected for its size, and set against HSE06's band edges", "program": "VASP 6.6.1, with our DFT code for the band edges and the permittivity, and pydefect 0.10.1 for the correction"}, "notes": ["The remaining notes are on the crystal's structure and ground state.", "The gap in r²SCAN is typically 20 to 30% too narrow, by our tests."], "caution": "Some of these results are doubtful; see the notes after them.", "values": {"host_band_gap_eV": 3.88, "stable_charges": [2, 1, 0, -1], "further_charges_may_be_stable": true, "transition_levels": [{"charges": "+2/+1", "above_valence_band_eV": 2.01, "below_conduction_band_eV": 1.88}, {"charges": "+1/0", "above_valence_band_eV": 2.56, "below_conduction_band_eV": 1.32}, {"charges": "0/-1", "above_valence_band_eV": 3.36, "below_conduction_band_eV": 0.53}], "formation_energy_with_fermi_level_at_valence_band_top_eV": {"+2": -1.07, "+1": 0.93, "0": 3.49, "-1": 6.85, "-2": 10.9}, "formation_energy_with_fermi_level_in_mid_gap_eV": 2.81, "growth_for_these_energies": {"favours_the_defect": "most", "chemical_potentials_from_elements_at_0_K_eV": {"Zn": 0.0, "S": -1.96}, "in_equilibrium_with": ["the phases into which the crystal would decompose, in its place", "elemental Zn", "solid ZnS from the Materials Project"]}, "opposite_growth": {"chemical_potentials_from_elements_at_0_K_eV": {"Zn": -1.96, "S": 0.0}, "in_equilibrium_with": ["the phases into which the crystal would decompose, in its place", "elemental S", "solid ZnS from the Materials Project"], "adds_to_formation_energy_eV": 3.93}, "unpaired_electrons": {"+2": 0, "+1": 1, "0": 0, "-1": 1}, "capture_of_a_carrier": {"charge_before": 1, "captures": "hole", "zero_phonon_line_eV": 2.01, "relaxation_energy_eV": 0.65, "mean_phonon_energy_meV": 24, "huang_rhys_factor": 26.6, "classical_barrier_to_nonradiative_capture_eV": 0.7, "emission_peak_if_radiative_eV": 1.35, "emission_width_at_300_K_eV": 0.45}}, "structure": {"cell": {"a": 3.906, "b": 6.795, "c": 6.368}, "sites": [["Mg", "2a", 0, 0.1708, 0], ["Zn", "2b", 0.5, 0.336, 0.5], ["S", "2a", 0, 0.1737, 0.3853], ["S", "2b", 0.5, 0.3434, 0.8679]], "relaxed_in": "r²SCAN", "starting_structure": "a calculated one from the Alexandria database"}, "ground_state": {"method": "r²SCAN", "program": "our DFT code", "energy_above_hull_meV_per_atom": 26, "magnetic_order": "none"}, "notes_on_the_results": {"notes": ["Charges from +2 to −4 were calculated, in a supercell of 48 atoms whose images lie 10.1 Å apart. There, at one mean-value k-point, away from Γ, VASP relaxed 22 defect structures with PBEsol, and then, with r²SCAN, the best at each charge that the defect held. A relaxation stops, often at its first step in the second functional, once it is predicted to gain under 4 meV more in the first or 8 meV in the second, and that gain is counted. One that runs out of steps may have up to 50 meV left. The size correction (after Kumagai and Oba) uses a static permittivity of 7.1 to 7.6 by axis. Of two sites it is on the one that is lowest at a charge of −4, by 1.03 eV in PBEsol. Its other charges were started only there, and on another site its levels may differ.", "Aligned by the mean electrostatic potential, HSE06's valence-band top lies 0.45 eV below r²SCAN's, and its conduction-band bottom 0.13 eV above r²SCAN's, whose gap is 3.30 eV with the supercell's settings. Unless it is said below, a deep level stays put while those edges move, so its depth changes by that edge's shift.", "At a charge of −1, with one unpaired electron and 51% of the atoms' spin on one Zn and one Mg, it has 2 Zn at 2.34 Å and 2 Mg at 2.60 Å, where S had 2 Zn at 2.36 Å and 2 Mg at 2.45 Å, and lies 0.4 Å off the site. At a charge of 0, it has 2 Zn at 2.35 Å and 2 Mg at 2.73 to 2.81 Å, where S had 2 Zn at 2.36 Å and 2 Mg at 2.45 Å, and lies 0.4 Å off the site. At a charge of +1, with one unpaired electron and 65% of the atoms' spin on three Zn, it has 2 Zn at 2.47 Å and 1 Mg at 2.89 Å, where S had 2 Zn at 2.36 Å and 2 Mg at 2.45 Å (of which 1 Mg is now 3.54 Å away), and lies 0.3 Å off the site, and one Mg atom has moved 1.1 Å away from the defect's site. At a charge of +2, it has 2 Zn at 2.74 Å, 2 Mg at 3.26 to 3.36 Å and 1 S at 3.33 Å, where S had 2 Zn at 2.36 Å and 2 Mg at 2.45 Å, and lies 0.6 Å off the site, and one Mg atom has moved 1.1 Å away from the defect's site.", "At a charge of −2 it or the atoms near it can rearrange, but the best such structure that was found misses being stable by 0.16 eV where it comes nearest: it has 2 Zn at 2.39 Å and 2 Mg at 2.47 to 2.59 Å, where S had 2 Zn at 2.36 Å and 2 Mg at 2.45 Å, and lies 0.6 Å off the site, and 2 Zn atoms have moved 0.7 to 0.9 Å off their sites.", "These energies put the crystal 26 meV per atom above its competing phases of other formulas, which is within the functional's error, so it is taken as level with them, which narrows the chemical potentials' range or fixes them.", "At a charge of +1 the defect can capture a hole from the valence-band top, which frees 2.01 eV. The atoms then move, by 4.5 amu^½ Å in mass-weighted distance, and give 0.65 eV to phonons, so the emission peaks at 1.35 eV. Of that relaxation, 0.16 eV is the correction for the cell's size, mostly for the ions' polarisation beyond it. The motion and its forces are only those within the cell. By the forces that set off that motion, the phonons' mean energy is 24 meV, and so the Huang–Rhys factor is 27. That makes the band 0.30 eV wide at half its height in the cold, and 0.45 eV at 300 K. The two states' parabolas cross 0.70 eV up, which is the classical barrier to capture without light. Any error in HSE06's gap passes into these energies. Stiff modes rule the phonons' mean energy, so the Huang–Rhys factor is a lower bound. In our tests in GaN, this method's emission peaks were 0.15 to 0.9 eV too low.", "A separate search, for the crystal's doping limits, found this defect lower, with a formation energy at the valence-band top of −2.22 eV at a charge of +4 and −1.22 eV at +3, though perhaps on another site. So a stable charge or a level may be missing or wrong here.", "With the Fermi level at the valence-band top, the formation energy is 15.79 eV at a charge of −3 and 20.71 eV at −4. By these runs those charges are never stable, and in a larger cell the defect may not keep them.", "With the Fermi level less than 0.54 eV above the valence-band top its energy is below zero, so it would form until it had pushed the Fermi level back.", "Only the nearest neighbours are listed, so longer bonds may be left out. HSE06 often makes so wide a gap too narrow, by a few tenths of an eV or, in the widest, by over 2 eV, so levels may lie further from one edge or both than is given, and one just inside the true gap may be missed. The edges' error also passes into the formation energies of charged states, and of those with a shallow or localised carrier."], "on_the_method": {"known_error": "This sort of defect wasn't checked systematically, but donors' levels deeper than 0.1 eV were 0.4 eV from measured ones on average, and anion vacancies' 0.6 eV; formation energies were 0.5 eV off for Schottky and Frenkel pairs, nearly all in halides, and a like calculation of neutral oxygen vacancies was 0.8 eV off."}}, "run_times": {"this_property": ["Our DFT code, r²SCAN single point (8 atoms, 54 k-points): 7 s on 4 vCPUs (AMD EPYC).", "Our DFT code, HSE06 single point with band energies (8 atoms, 45 k-points, bands at 1 k-point): 25 s on 16 vCPUs (AMD EPYC).", "Our DFT code, r²SCAN single point with band energies (8 atoms, 128 k-points, bands at 4 k-points): 10 s on 4 vCPUs (AMD EPYC).", "Our DFT code, r²SCAN DFPT Γ-point phonons, permittivity and Born charges with their ground state (8 atoms, 54 k-points, further k-points of its own for the field's response): 44 s on 16 vCPUs (Intel Xeon).", "pydefect, finite-size charge corrections, 27 runs: 2 to 4 s each on 4 vCPUs (AMD EPYC), summing to 88 s.", "Its runs, timed or not, include those on the perfect crystal, and any on an element, but not those behind its hull of competing phases."]}}